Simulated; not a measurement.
{"formula": "CuBr", "space_group": "F-43m", "property": "a first look at the mean thermal expansion and, from orthorhombic up, each axis's", "method": {"name": "quasi-harmonic phonons in a learned potential, starting from the crystal as relaxed in r²SCAN", "program": "the learned potential PET-MAD", "settings": {"potential": "PET-MAD"}, "run_in": "PET-MAD", "by_quantity": ["bulk modulus: PET-MAD, Reuss's bound at 300 K, on a structure that the potential relaxed and DFT didn't", "Grüneisen parameter, linear thermal expansion: PET-MAD, quasi-harmonic to first order, on a structure that the potential relaxed and DFT didn't, at 300 K", "heat capacity: PET-MAD, quasi-harmonic to first order, at constant pressure, on a structure that the potential relaxed and DFT didn't, at 300 K", "mean linear thermal expansion: PET-MAD, quasi-harmonic to first order, on a structure that the potential relaxed and DFT didn't"], "in_general": "The potential, not DFT, relaxes the crystal, whose phonons are calculated with it pulled and pushed. Grüneisen's relation gives the expansion, at the volume of 0 K. A potential's phonons can change erratically with strain. Which axis expands most is often wrong. The potential gives the forces and stresses. Our own scripts relax the crystal and take its compliance and force constants by finite differences, phonopy interpolates those, and the scripts sum over the modes.", "caveats": ["This first-order formula was chosen here over the full quasi-harmonic one because it matched measured expansions better, and this crystal may have been among those compared."]}, "values": {"mean_linear_thermal_expansion_at_300_K_by_a_learned_potential_in_10⁻⁶/K": 12.2, "mean_linear_thermal_expansion_from_300_to_1000_K_by_a_learned_potential_in_10⁻⁶/K": 12.7, "mean_Grüneisen_parameter_at_300_K_by_a_learned_potential": 1.06, "thermal_pressure_coefficient_at_300_K_by_a_learned_potential_in_MPa/K": 1.88, "Reuss_bulk_modulus_at_300_K_by_a_learned_potential_in_GPa": "50.0 (and 52.9 at 0 K without vibrations)", "heat_capacity_at_constant_pressure_at_300_K_by_a_learned_potential_in_J/(K·mol_of_atoms)": 24.5, "thermal_expansion_along_a_at_300_K_by_a_learned_potential_in_10⁻⁶/K": 12.2, "thermal_expansion_along_b_at_300_K_by_a_learned_potential_in_10⁻⁶/K": 12.2, "thermal_expansion_along_c_at_300_K_by_a_learned_potential_in_10⁻⁶/K": 12.2}, "structure": {"cell": {"a": 5.656}, "sites": [["Cu", "4a", 0, 0, 0], ["Br", "4c", 0.25, 0.25, 0.25]], "relaxed_in": "r²SCAN", "starting_structure": "a measured one from the Crystallography Open Database"}, "notes_on_the_results": {"notes": ["Thermal expansion, quasi-harmonic to first order, in the learned potential PET-MAD, which learned r²SCAN. The potential itself relaxed the crystal, to 22.55 Å³ per atom, and every value here is for that structure, which DFT didn't relax. The phonons are on a dense mesh, with the crystal pulled and pushed a little. It leaves out electrons, spins, defects, melting and other changes of phase, and any anharmonicity beyond the modes' shift with strain.", "At 300 K the mean linear coefficient is 12.2 × 10⁻⁶/K. The mean coefficient is 7.3 at 100 K, 11.3 at 200 K, 12.5 at 400 K, 12.7 at 500 K, 12.8 at 700 K, 12.9 at 1000 K and 12.9 at 1300 K, and averages 12.7 from 300 to 1000 K. The modes and the stiffness are kept as at 0 K, so a real crystal's coefficient usually rises further when hot.", "At 300 K the coefficient is the mean Grüneisen parameter, 1.06, times the heat capacity, 1.78 J/(K cm³), over three times the bulk modulus, 51.6 GPa by Reuss's bound, all at the volume that zero-point motion gives at 0 K. The first two multiply to the thermal pressure coefficient, by which the pressure rises at fixed volume: 1.88 MPa/K.", "The lowest third of the modes, at 42 cm⁻¹ on average and with 61% of their kinetic energy on Cu, have a Grüneisen parameter of −1.21, and add −4.7 × 10⁻⁶/K to the mean coefficient. For the middle third (130 cm⁻¹, 59% on Cu) those are 2.11 and 8.0, and for the highest (167 cm⁻¹, 71% on Br) 2.38 and 8.9.", "Modes with a negative Grüneisen parameter, which stiffen as the crystal swells, take 4.8 × 10⁻⁶/K from the mean coefficient, which is 28% of what the rest adds. They lie at 40 cm⁻¹ on average, with 60% of their kinetic energy on Cu.", "Zero-point motion changes the static crystal's volume by +0.54%, and warming to 300 K by a further +0.69%. That takes the bulk modulus from the static crystal's 52.9 GPa to 50.0. The heat capacity at 300 K is 24.2 J/(K·mol of atoms) at constant volume, and 24.5 at constant pressure."]}, "run_times": {"this_calculation": ["The learned potential PET-MAD, relaxation (2 atoms): 7 s on 4 vCPUs (AMD EPYC).", "The learned potential PET-MAD, relaxation, and quasi-harmonic phonons in supercells (2-atom unit cell): 25 s on 4 vCPUs (AMD EPYC).", "Together these used 2.1 vCPU-minutes."]}}